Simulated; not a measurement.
{"formula": "LiBiF4", "space_group": "I4_1/a", "property": "Seebeck coefficient against doping and temperature", "of": {"carriers": "electrons"}, "method": {"name": "Boltzmann equation at a constant relaxation time, on r²SCAN's bands with spin–orbit coupling", "program": "The DFT code and BoltzTraP2 26.3.1", "known_error": "In our only tests with gaps over 1 eV in r²SCAN, on three oxides and TiCoSb, whose gaps reach 2.2 eV, it fell short of all 14 measured coefficients, typically by a third."}, "notes": ["BoltzTraP2 interpolated the bands from 103 k-points that symmetry leaves distinct, and misses further points near the edges by about 1 meV.", "Each mass is that of one parabolic band with as many electrons and the same conductivity or Seebeck coefficient.", "The values without an axis are for grains of all orientations side by side.", "While one sign of carrier conducts, the coefficient depends on how the relaxation time changes with energy, and not on its length. The second set of values has scattering in proportion to the density of states, which in doped crystals missed measurements by more, nearly always falling short, and sometimes had the wrong sign.", "Doping only moves the Fermi level in the static crystal's bands, which is crude at 10²¹ per cm³. Phonon drag and polarons are left out, and whether the crystal can be so doped or so heated isn't calculated.", "The remaining notes are on the crystal's structure and ground state.", "Without spin–orbit coupling, the gap in r²SCAN of a compound of Pb, Bi or Po can be far wider than the real one, as it is in PbTe and Bi₂Te₃.", "With spin–orbit coupling a gap in r²SCAN is usually too narrow, so it needn't be nearer the real one than the gap without."], "caution": "Some of these results are doubtful; see the notes after them.", "structure": {"origin_choice": 2, "cell": {"a": 5.264, "c": 11.239}, "sites": [["Li", "4a", 0, 0.25, 0.125], ["Bi", "4b", 0, 0.25, 0.625], ["F", "16f", 0.158, 0.0243, 0.795]], "relaxed_in": "r²SCAN", "starting_structure": "a measured one from the Crystallography Open Database"}, "values": {"net_doping_per_cm3": [1e+18, 1e+19, 1e+20, 1e+21], "seebeck_coefficient_microvolt_per_K": {"300 K": [-767, -568, -370, -174], "600 K": [-811, -612, -414, -213], "900 K": [-831, -633, -434, -233]}, "seebeck_coefficient_with_scattering_by_density_of_states_microvolt_per_K": {"300 K": [-737, -538, -341, -152], "600 K": [-813, -615, -417, -222], "900 K": [-848, -650, -452, -254]}, "seebeck_coefficient_by_axis_microvolt_per_K": {"a": {"300 K": [-766, -567, -369, -172], "600 K": [-807, -609, -410, -209], "900 K": [-822, -624, -425, -224]}, "c": {"300 K": [-780, -582, -385, -201], "600 K": [-857, -659, -461, -265], "900 K": [-911, -712, -514, -318]}}, "conductivity_over_relaxation_time_1e18_per_ohm_m_s": {"300 K": [0.0054, 0.054, 0.54, 5.0], "600 K": [0.0038, 0.038, 0.38, 3.6], "900 K": [0.003, 0.03, 0.29, 2.8]}, "conductivity_over_relaxation_time_by_axis_1e18_per_ohm_m_s": {"a": {"300 K": [0.0077, 0.077, 0.76, 7.0], "600 K": [0.0053, 0.053, 0.53, 4.9], "900 K": [0.004, 0.04, 0.4, 3.7]}, "c": {"300 K": [0.00093, 0.0093, 0.092, 0.87], "600 K": [0.00083, 0.0083, 0.083, 0.81], "900 K": [0.00087, 0.0087, 0.087, 0.87]}}, "fermi_level_above_the_conduction_band_bottom_eV": {"300 K": [-0.18, -0.12, -0.06, 0.01], "600 K": [-0.4, -0.28, -0.16, -0.04], "900 K": [-0.64, -0.46, -0.28, -0.1]}, "conductivity_mass_in_electron_masses": {"300 K": [5.2, 5.2, 5.2, 5.7], "600 K": [7.4, 7.4, 7.4, 7.9], "900 K": [9.5, 9.5, 9.6, 10]}, "seebeck_mass_in_electron_masses": {"300 K": [8.3, 8.3, 8.2, 7.6], "600 K": [5.8, 5.8, 5.8, 5.4], "900 K": [4.6, 4.5, 4.5, 4.2]}, "highest_power_factor_over_relaxation_time_1e10_W_per_m_K2_s": {"300 K": 15, "600 K": 16, "900 K": 15}, "doping_at_that_power_factor_per_cm3": {"300 K": 9e+20, "600 K": 1e+21, "900 K": 1e+21}, "seebeck_coefficient_at_that_power_factor_microvolt_per_K": {"300 K": -183, "600 K": -213, "900 K": -233}, "gap_of_these_bands_eV": 4.55}, "ground_state": {"method": "r²SCAN", "program": "dft", "energy_above_hull_meV_per_atom": 0, "magnetic_order": "none"}, "notes_on_the_results": {"notes": ["The electrons are so heavy that they may hop rather than move in bands, which the calculation assumes.", "The bands have a gap of 4.55 eV, against a gap of 5.40 eV without spin–orbit coupling.", "Within 0.3 eV of their bottom, the conduction bands have minima at a point near k = (0.54, 0.02, 0.01) (4 valleys) and at the zone-boundary point k = (0, 0, 1) (one valley, 0.19 eV higher). Here k is in the reciprocal axes of the conventional cell. Valleys with a barrier of under 15 meV between them count as one.", "The highest power factor is sought among the dopings of 10¹⁷ to 10²¹ per cm³ that give the coefficient the carriers' own sign, and leave the Fermi level within 0.5 eV of the gap. At 600 and 900 K it is still rising at one of those limits.", "The remaining notes are on the crystal's structure and ground state.", "Learned potentials relaxed some other structures of this formula and put them higher, and DFT didn't calculate them, so one may still be lower."]}, "run_times": {"this_property": ["r²SCAN+SOC single point with band energies, 2 runs (12 atoms, 75 k-points): 9 s (bands at 39 k-points) and 20 s (bands at 104 k-points) on 16 vCPUs (AMD EPYC).", "BoltzTraP2, band interpolation and Boltzmann transport (12 atoms, 4 bands, 103 irreducible k-points): 4 s on 4 vCPUs (AMD EPYC).", "BoltzTraP2, band interpolation and search for valleys (12 atoms, 4 bands, 103 irreducible k-points): 2 s on 4 vCPUs (AMD EPYC).", "Together these used 8.1 vCPU-minutes."]}}